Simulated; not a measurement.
{"material": "amorphous SiO₂/largely crystalline HfO₂ with an oxide layer of 50% Mg and 50% Zr", "family": "dipole layers between amorphous silica and largely crystalline hafnia", "design": {"dopant": "Zr", "codopant": "Mg", "share": 50}, "added_cations_1e14_per_cm2": {"Mg": 3.63, "Zr": 3.63}, "method": "Learned potentials made this structure. NEP89 quenched the two films, and PET-MAD relaxed them, and then, with every mass set to 25 u, melted the middle of the stack at 5000 K, held it at 3200 K for 4.5 ps, cooled it to 1400 K in 9 ps and then to 100 K, and relaxed it. r²SCAN at 500 eV (PAW, Γ point, dipole correction) then relaxed it for up to 12 steps, towards 0.12 eV/Å. Atoms tagged 0 stayed where the potentials put them, and those tagged 2 moved as one body. The undoped stacks' and crystalline oxides' values were calculated beforehand in the DFT code, with the same PAW files. A threshold shift is the vacuum step of a blank, which is the same stack with a layer of HfO₂, less this stack's.", "check_against_measurements": "This method missed its check: for six elements, differences between mean shifts were 0.32 V off, where 0.25 was allowed and predicting no change gives 0.44. That supports a large change's direction, and not its size. The other quantities are unchecked. No measured shift was compared for Zr.", "limits": "There is no silicon channel, gate metal or fixed charge, and the layer was put at the interface by hand. The potentials have no explicit long-range electrostatics. PET-MAD's energies favour large dipoles more than r²SCAN's do, so it probably exaggerates differences between layers. The slab's free faces can set its gap. The melt's height is fixed by an assumed volume for each oxide, which the added thickness mostly repeats.", "note": "This is one small glass. Its step scatters from glass to glass by 0.6 to 1.2 V, depending on the layer, so only the mean of many is a prediction. A state's shares are as the DFT code divides it among the atoms, and another division would give other shares.", "zero_of_the_shifts": "The blank only adds HfO₂ to HfO₂, which should shift nothing, yet its vacuum step lies 0.26 ± 0.05 V from that of the stack with no layer, for an unknown cause. So the zero of these shifts is unsure by about that much, and those from the blank were mostly more negative than the measured ones. This layer's mean shift is negative from the blank and positive from the stack with no layer, so the calculation doesn't show which way it moves a threshold.", "threshold_shift_of_all_cells_V": {"mean": -0.186, "standard_error": 0.068, "cells": 127, "mean_from_the_stack_with_no_layer": 0.075}, "r2SCAN": {"vacuum_step_hafnia_less_silica_eV": -2.385, "slab_gap_eV": 3.496, "highest_filled_state_shares": {"O": 0.95, "Si": 0.03, "Hf": 0.0, "Zr": 0.0, "Mg": 0.01}, "lowest_empty_state_shares": {"O": 0.39, "Si": 0.0, "Hf": 0.61, "Zr": 0.0, "Mg": 0.0}, "threshold_shift_V": 1.378, "largest_force_left_eV_per_angstrom": 0.085, "dopants": {"Mg": {"effective_coordination_number": 4.48, "oxygen_bond_angstrom": 2.047, "share_of_its_oxygens_on_Si": 0.76, "share_of_its_oxygens_on_Hf": 0.29}, "Zr": {"effective_coordination_number": 5.19, "oxygen_bond_angstrom": 2.1, "share_of_its_oxygens_on_Si": 0.53, "share_of_its_oxygens_on_Hf": 0.42}}, "Si_O_Si_bridges": 39, "oxygens_on_one_Si": 18, "O_O_bonds": 0}, "structure_from_the_learned_potentials": {"cell_angstrom": [10.5, 10.5, 28.0], "elements": "O Si O Si O O O O O O Si O Si O O O O Si O Si O O O Si O O Si O O O O Si Si Si O O Si O Si O O O O O O O Si Si Si O Si O Si Si O Si O O O O Si O Si Si O O O O O O Si O O Hf O O Hf Hf Hf Hf O Hf O O Hf O Hf Hf Hf Hf O Hf O O O Hf O O Hf Hf O O O O O O O O O O O Hf Hf O O O O O Hf O Hf Hf O Hf Hf O O O Hf O O O O O O O Hf O O O O O O O Zr O O Mg O O Mg Zr O Zr O O Mg Zr O O O Mg O O", "tags": "01110011101001001010010001100110000011100011000111010000011110111111101121121222211212222111122112211222212212121121222121121112222112111112121111111111111111111111", "positions_angstrom": [[3.092, 1.121, 7.428], [0.4, 9.408, 10.068], [5.46, 5.978, 9.339], [8.272, 6.642, 12.29], [2.183, 6.984, 5.637], [3.866, 6.94, 7.677], [2.002, 2.019, 9.656], [9.969, 8.408, 9.224], [3.726, 7.665, 11.779], [9.058, 6.115, 8.346], [5.908, 7.731, 14.244], [5.565, 9.463, 7.27], [1.804, 0.98, 8.393], [0.064, 6.094, 10.483], [3.583, 2.873, 5.614], [0.832, 9.074, 6.275], [9.938, 0.106, 10.544], [8.568, 6.41, 6.836], [1.717, 10.038, 9.247], [7.041, 9.083, 7.831], [3.903, 4.361, 7.911], [1.96, 5.757, 12.355], [1.005, 6.893, 7.948], [4.42, 4.039, 6.397], [9.868, 6.897, 5.946], [7.419, 5.943, 11.119], [6.322, 10.5, 10.201], [9.535, 0.22, 5.267], [8.294, 2.97, 7.896], [0.577, 2.787, 11.788], [7.056, 6.92, 13.414], [8.001, 0.454, 5.8], [0.483, 0.132, 6.002], [3.167, 1.306, 5.823], [6.786, 10.088, 5.062], [8.024, 4.979, 6.213], [3.202, 2.367, 13.803], [6.571, 3.779, 10.006], [3.271, 6.995, 15.472], [7.524, 7.674, 7.078], [7.779, 2.079, 5.621], [0.487, 0.898, 7.449], [6.849, 9.158, 9.432], [9.436, 5.67, 12.971], [7.997, 10.326, 7.329], [5.934, 3.531, 6.603], [3.774, 6.914, 6.033], [7.529, 2.631, 9.378], [1.882, 2.031, 11.305], [4.002, 3.508, 14.588], [7.532, 3.424, 6.545], [4.812, 5.22, 11.707], [3.947, 5.738, 8.784], [5.308, 9.598, 5.673], [4.627, 8.132, 5.321], [0.841, 7.464, 6.424], [4.285, 0.281, 5.255], [6.564, 1.305, 9.244], [4.911, 10.418, 10.976], [9.145, 7.973, 12.091], [8.859, 0.938, 11.416], [4.343, 5.45, 5.569], [10.319, 6.804, 9.093], [6.061, 5.204, 10.619], [8.63, 2.296, 10.534], [3.123, 2.686, 12.201], [1.89, 0.515, 11.98], [2.918, 5.756, 9.995], [9.358, 0.937, 12.956], [1.712, 0.873, 5.19], [3.37, 6.131, 11.555], [7.363, 0.215, 11.488], [3.981, 3.136, 20.931], [7.023, 8.387, 17.494], [3.268, 6.1, 16.895], [9.181, 8.382, 22.886], [4.491, 10.218, 15.575], [10.478, 3.131, 22.514], [2.567, 8.383, 21.413], [5.23, 3.131, 22.516], [6.702, 10.131, 21.124], [6.766, 1.435, 17.656], [8.13, 8.355, 19.28], [9.23, 6.63, 20.928], [9.396, 10.201, 18.833], [9.181, 1.384, 22.886], [10.478, 6.63, 22.514], [10.479, 10.13, 22.515], [7.815, 1.381, 21.41], [1.508, 4.836, 17.546], [0.224, 3.359, 16.978], [4.108, 3.082, 18.767], [5.272, 1.336, 18.994], [9.23, 10.13, 20.928], [3.932, 8.384, 22.889], [6.764, 4.9, 17.688], [10.409, 8.679, 18.068], [3.932, 4.888, 22.89], [2.566, 4.884, 21.414], [4.037, 6.52, 18.82], [0.094, 4.869, 19.032], [1.122, 4.882, 22.936], [3.932, 1.384, 22.888], [9.181, 4.883, 22.887], [1.453, 6.633, 21.125], [1.036, 9.07, 13.833], [9.232, 3.132, 20.928], [6.375, 8.38, 22.934], [8.125, 1.417, 19.329], [6.703, 3.131, 21.125], [5.37, 9.634, 17.526], [5.229, 10.13, 22.515], [1.392, 1.636, 16.812], [3.142, 8.382, 19.195], [6.374, 1.381, 22.937], [0.551, 6.548, 17.198], [1.452, 3.132, 21.127], [1.453, 10.133, 21.126], [7.816, 4.881, 21.41], [6.913, 4.877, 15.609], [2.565, 1.383, 21.414], [9.619, 6.702, 18.712], [0.09, 1.288, 18.429], [7.815, 8.382, 21.411], [3.852, 10.293, 18.799], [5.216, 4.793, 19.081], [5.991, 1.112, 15.808], [3.981, 10.133, 20.93], [5.229, 6.631, 22.514], [6.702, 6.631, 21.123], [3.981, 6.634, 20.93], [8.091, 4.86, 19.253], [0.479, 0.092, 15.808], [1.123, 8.382, 22.938], [1.801, 6.796, 14.838], [2.751, 3.178, 17.267], [9.461, 3.133, 18.739], [6.793, 7.954, 15.597], [8.008, 10.239, 17.367], [1.123, 1.381, 22.938], [2.718, 4.926, 19.238], [6.374, 4.88, 22.936], [8.258, 6.564, 17.27], [2.738, 1.412, 19.326], [5.927, 3.168, 14.948], [1.758, 2.062, 14.604], [8.001, 3.059, 17.38], [8.211, 6.372, 15.182], [3.96, 0.9, 14.002], [5.433, 9.247, 13.907], [5.72, 0.551, 12.798], [0.631, 0.499, 13.683], [1.178, 8.58, 11.223], [0.648, 8.336, 15.912], [4.626, 6.767, 14.592], [3.126, 0.467, 16.94], [0.291, 4.647, 11.714], [0.518, 7.366, 12.771], [3.238, 8.576, 15.895], [6.418, 2.302, 13.374], [5.547, 3.196, 17.238], [3.122, 9.4, 11.2], [5.786, 6.891, 17.992], [9.708, 7.617, 14.951]]}, "structure_after_r2SCAN": {"cell_angstrom": [10.5, 10.5, 28.0], "elements": "O Si O Si O O O O O O Si O Si O O O O Si O Si O O O Si O O Si O O O O Si Si Si O O Si O Si O O O O O O O Si Si Si O Si O Si Si O Si O O O O Si O Si Si O O O O O O Si O O Hf O O Hf Hf Hf Hf O Hf O O Hf O Hf Hf Hf Hf O Hf O O O Hf O O Hf Hf O O O O O O O O O O O Hf Hf O O O O O Hf O Hf Hf O Hf Hf O O O Hf O O O O O O O Hf O O O O O O O Zr O O Mg O O Mg Zr O Zr O O Mg Zr O O O Mg O O", "tags": "01110011101001001010010001100110000011100011000111010000011110111111101121121222211212222111122112211222212212121121222121121112222112111112121111111111111111111111", "positions_angstrom": [[3.092, 1.121, 7.428], [0.511, 9.39, 10.05], [5.493, 5.964, 9.295], [8.51, 6.708, 12.095], [2.183, 6.984, 5.637], [3.866, 6.94, 7.677], [1.99, 2.089, 9.597], [10.028, 8.394, 9.264], [3.802, 7.69, 11.876], [9.058, 6.115, 8.346], [6.33, 8.01, 14.079], [5.565, 9.463, 7.27], [1.804, 0.98, 8.393], [0.097, 6.016, 10.45], [3.583, 2.873, 5.614], [0.832, 9.074, 6.275], [10.112, 0.124, 10.569], [8.568, 6.41, 6.836], [1.776, 10.045, 9.196], [7.041, 9.083, 7.831], [3.903, 4.361, 7.911], [2.072, 5.76, 12.374], [1.005, 6.893, 7.948], [4.42, 4.039, 6.397], [9.868, 6.897, 5.946], [7.578, 6.001, 10.985], [6.438, 10.506, 10.192], [9.535, 0.22, 5.267], [8.294, 2.97, 7.896], [0.787, 2.756, 11.921], [7.314, 7.132, 13.171], [8.001, 0.454, 5.8], [0.483, 0.132, 6.002], [3.167, 1.306, 5.823], [6.786, 10.088, 5.062], [8.024, 4.979, 6.213], [3.519, 2.636, 13.61], [6.671, 3.8, 10.024], [3.702, 7.302, 15.322], [7.524, 7.674, 7.078], [7.779, 2.079, 5.621], [0.487, 0.898, 7.449], [6.895, 9.143, 9.434], [9.548, 5.734, 12.968], [7.997, 10.326, 7.329], [5.934, 3.531, 6.603], [3.774, 6.914, 6.033], [7.611, 2.65, 9.386], [2.083, 2.113, 11.226], [4.329, 3.808, 14.342], [7.532, 3.424, 6.545], [4.968, 5.305, 11.703], [3.947, 5.738, 8.784], [5.308, 9.598, 5.673], [4.627, 8.132, 5.321], [0.841, 7.464, 6.424], [4.285, 0.281, 5.255], [6.654, 1.323, 9.262], [5.05, 10.475, 10.993], [9.436, 8.012, 11.962], [9.007, 0.964, 11.391], [4.343, 5.45, 5.569], [10.334, 6.78, 9.09], [6.181, 5.255, 10.57], [8.767, 2.31, 10.497], [3.356, 2.854, 11.994], [2.184, 0.611, 11.89], [2.989, 5.79, 10.045], [9.488, 0.995, 12.938], [1.712, 0.873, 5.19], [3.495, 6.156, 11.588], [7.525, 0.22, 11.447], [4.571, 3.449, 20.701], [7.551, 8.675, 17.218], [3.738, 6.409, 16.734], [9.772, 8.695, 22.655], [4.917, 10.513, 15.397], [11.068, 3.444, 22.283], [3.157, 8.697, 21.182], [5.82, 3.445, 22.285], [7.292, 10.445, 20.893], [7.288, 1.757, 17.383], [8.66, 8.659, 19.036], [9.821, 6.944, 20.697], [9.899, 10.512, 18.584], [9.771, 1.697, 22.655], [11.068, 6.944, 22.283], [11.07, 10.444, 22.284], [8.406, 1.695, 21.18], [2.022, 5.138, 17.351], [0.715, 3.677, 16.766], [4.636, 3.388, 18.526], [5.816, 1.632, 18.728], [9.82, 10.444, 20.698], [4.523, 8.698, 22.658], [7.284, 5.207, 17.434], [10.906, 8.999, 17.805], [4.522, 5.201, 22.659], [3.156, 5.198, 21.184], [4.583, 6.824, 18.6], [0.64, 5.157, 18.844], [1.713, 5.195, 22.705], [4.522, 1.698, 22.658], [9.772, 5.196, 22.656], [2.043, 6.947, 20.894], [1.366, 9.33, 13.676], [9.822, 3.445, 20.697], [6.965, 8.694, 22.703], [8.654, 1.731, 19.091], [7.294, 3.444, 20.894], [5.855, 9.898, 17.266], [5.82, 10.444, 22.284], [1.864, 1.944, 16.566], [3.694, 8.686, 18.997], [6.964, 1.694, 22.706], [1.048, 6.845, 17.018], [2.043, 3.445, 20.896], [2.043, 10.447, 20.895], [8.407, 5.195, 21.18], [7.344, 5.145, 15.369], [3.155, 1.696, 21.184], [10.11, 6.973, 18.476], [0.611, 1.593, 18.216], [8.406, 8.695, 21.18], [4.386, 10.597, 18.574], [5.769, 5.1, 18.841], [6.427, 1.42, 15.568], [4.571, 10.446, 20.7], [5.819, 6.944, 22.283], [7.292, 6.944, 20.893], [4.572, 6.948, 20.699], [8.646, 5.201, 19.012], [0.885, 0.377, 15.642], [1.714, 8.695, 22.707], [2.258, 7.044, 14.678], [3.244, 3.466, 17.062], [9.993, 3.441, 18.506], [7.353, 8.273, 15.323], [8.496, 10.549, 17.128], [1.714, 1.694, 22.707], [3.277, 5.221, 19.024], [6.964, 5.194, 22.705], [8.762, 6.842, 17.01], [3.307, 1.727, 19.123], [6.268, 3.482, 14.692], [2.103, 2.331, 14.433], [8.512, 3.387, 17.161], [8.702, 6.535, 14.863], [4.311, 1.198, 13.862], [5.778, 9.506, 13.768], [5.968, 0.82, 12.666], [0.864, 0.758, 13.526], [1.386, 8.603, 11.158], [1.13, 8.636, 15.717], [5.09, 7.057, 14.541], [3.578, 0.766, 16.76], [0.416, 4.658, 11.77], [0.786, 7.49, 12.77], [3.582, 8.887, 15.729], [6.708, 2.604, 13.109], [6.038, 3.503, 16.988], [3.297, 9.453, 11.27], [6.297, 7.208, 17.726], [10.224, 7.768, 14.726]]}, "run_times": ["melt and quench of 2 cells with the learned potential PET-MAD, 64 runs (164 atoms): 2,145 to 4,724 s each on 4 vCPUs (AMD EPYC, Intel Xeon).", "r²SCAN relaxation, 127 runs (164 atoms): 98 to 1,416 s each on 16 vCPUs (AMD EPYC, Intel Xeon).", "HSE06 single point, 4 runs (164 atoms): 370 to 740 s each on 16 vCPUs (AMD EPYC, Intel Xeon)."]}